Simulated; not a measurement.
{"material": "amorphous B₃₈C₃₁N₂₀H₁₁ at 3.148 g/cm³", "family": "covalent amorphous films", "design": {"base": "B", "second": "N", "second_percent": 20, "third": "H", "third_percent": 11, "fourth": "C", "fourth_percent": 31, "packing": 102}, "nominal_atomic_percent": {"B": 38.0, "C": 31.0, "H": 11.0, "N": 20.0}, "method": "Learned potentials (NEPs) cooled 6 melts of about 109 atoms (starting temperature 4000 K) at 35 to 140 K/ps, at the design's density. Of several coolings of each, the amorphous one of lowest energy was annealed by the learned potential PET-MAD. The amorphous ones were 6 from NEP89. r²SCAN+rVV10 then relaxed each glass's atoms at 0 K. Springs hindered gas molecules from forming while it was hot, and where there is Si they also hinder any O from bonding to C or H. The density is an input. So fast a quench leaves far more dangling bonds than a real film has, and the composition may really crystallise or unmix. VASP then calculated the cells in r²SCAN+rVV10 at one k-point, without spin. A cell counts as relaxed if no force is over 0.15 eV/Å. A learned potential proposes how the ions follow a strain or a field, and directions in which it slides are pinned. That can leave one cell's modulus a fifth too high. The moduli are Voigt's averages, an upper bound. Neighbours are counted within 0.4 Å of the sum of their covalent radii but not across four-membered rings, and their means are over the atoms other than hydrogen. The mean bond length averages each kind of bond's median, and leaves out bonds to hydrogen. The formation energy is from the elements' crystals and molecules, whose runs had their own cutoff and k-meshes, with no correction. The electrons' responses are plain r²SCAN's. The spectrum is of independent electrons on a finer mesh, with the empty bands raised by HSE06's shift. The index is at 633 nm, from ε∞ in a finite field, with that spectrum's dispersion. A defect's absorption can pull a cell's index below √ε∞.", "check_against_measurements": {"summary": "Against measurements on deposited films, at their measured densities, this method's mean error, and its root-mean-square error in a change, were: Young's modulus 15% high and 31% (9 cases, and 4 with no value); index 31% high and 76% (10 cases, and 7 with no value); dielectric constant κ 4% low and 23% (13 cases, and 1 with no value). Over amorphous materials of all sorts, they were 1% high and 2% for 50 bond lengths, and 1% high and 13% for 53 coordination numbers. The index did no better than predicting no change. No formation energy or thermal conductivity was compared.", "properties": {"Young's modulus": {"bar": "missed, with an error in a change of 31%, against a bar of 22% and 143% for predicting no change", "least_change_taken_as_resolved": "37%"}, "dielectric constant κ": {"bar": "missed, with an error in a change of 23%, against a bar of 15% and 40% for predicting no change", "least_change_taken_as_resolved": "27%"}, "mean bond length": {"bar": "missed, with an error in a change of 2.7% among films, against a bar of 2% and 22% for predicting no change", "least_change_taken_as_resolved": "4%"}, "mean coordination number": {"bar": "missed, with an error in a change of 13% (15% among films), against a bar of 10% and 69% for predicting no change", "least_change_taken_as_resolved": "17%"}}, "failed": {"refractive index": "an error in a change of 76%, against a bar of 3.5% and 18% for predicting no change"}}, "density_g_per_cm3": {"mean": 3.148, "standard_error": 0.0, "cells": 6}, "youngs_modulus_gpa": {"mean": 587.075, "standard_error": 25.096, "cells": 5}, "refractive_index": {"mean": 2.837, "standard_error": 0.054, "cells": 4}, "static_dielectric_constant": {"mean": 9.298, "standard_error": 0.764, "cells": 3}, "mean_coordination": {"mean": 4.06, "standard_error": 0.049, "cells": 6}, "mean_bond_length_angstrom": {"mean": 1.556, "standard_error": 0.004, "cells": 6}, "formation_energy_ev_per_atom": {"mean": 0.014, "standard_error": 0.013, "cells": 6}, "pressure_gpa": {"mean": 38.443, "standard_error": 1.161, "cells": 6}, "reuss_lower_bound_on_youngs_modulus_gpa": 571.351, "neighbours": {"B": {"B": {"number": 0.707, "median_distance_angstrom": 1.837}, "C": {"number": 1.602, "median_distance_angstrom": 1.573}, "H": {"number": 0.096, "median_distance_angstrom": 1.271}, "N": {"number": 1.755, "median_distance_angstrom": 1.514}}, "C": {"B": {"number": 1.966, "median_distance_angstrom": 1.573}, "C": {"number": 1.704, "median_distance_angstrom": 1.506}, "H": {"number": 0.158, "median_distance_angstrom": 1.082}, "N": {"number": 0.217, "median_distance_angstrom": 1.459}}, "H": {"B": {"number": 0.333, "median_distance_angstrom": 1.271}, "C": {"number": 0.444, "median_distance_angstrom": 1.082}, "N": {"number": 0.403, "median_distance_angstrom": 1.018}}, "N": {"B": {"number": 3.336, "median_distance_angstrom": 1.514}, "C": {"number": 0.336, "median_distance_angstrom": 1.459}, "H": {"number": 0.221, "median_distance_angstrom": 1.018}}}, "notes_on_the_results": {"remarks": ["Cell 4 gave no ions' response. The learned potential, which proposes the ions' moves, kept sliding into other minima.", "Cell 5 gave no elastic constants. The learned potential, which proposes the ions' moves, kept sliding into other minima.", "HSE06's highest filled and lowest empty levels at Γ, which may be a defect's, lie 1.52, 1.38, 2.05, 1.85 eV apart in the cells. It puts the six levels on each side of the gap 0.78 eV further apart, on average, than r²SCAN does.", "The cells' own indices are 2.847, 2.674, 2.939, 2.912.", "These cells' mean spectrum absorbs at the index's wavelength (α is about 70,000 cm⁻¹), so that figure is the real part."]}, "run_times": ["melt and quenches on learned NEPs in LAMMPS, and an anneal on PET-MAD-S 1.6, 6 runs (107 to 110 atoms): 6,387 to 8,239 s each on 4 vCPUs (AMD EPYC).", "r²SCAN+rVV10 relaxation in VASP, 6 runs (107 to 110 atoms): 524 to 1,245 s each on 16 vCPUs (AMD EPYC, Intel Xeon).", "r²SCAN response to a field in VASP, 4 runs (107 to 110 atoms): 236 to 665 s each on 16 vCPUs (AMD EPYC, Intel Xeon).", "r²SCAN+rVV10 force constants in VASP, 3 runs (110 atoms): 375 to 465 s each on 16 vCPUs (AMD EPYC).", "r²SCAN+rVV10 elastic constants in VASP, 5 runs (107 to 110 atoms): 703 to 1,272 s each on 16 vCPUs (AMD EPYC).", "HSE06 levels in VASP, 4 runs (107 to 110 atoms): 36 to 75 s each on 16 vCPUs (AMD EPYC, Intel Xeon).", "r²SCAN optical spectrum in VASP, 4 runs (107 to 110 atoms): 146 to 237 s each on 16 vCPUs (AMD EPYC, Intel Xeon).", "r²SCAN+rVV10 force constants in VASP, with no result: 232 s on 16 vCPUs (Intel Xeon).", "r²SCAN+rVV10 elastic constants in VASP, with no result: 383 s on 16 vCPUs (AMD EPYC)."]}